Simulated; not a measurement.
{"formula": "TlNpH2Cl8", "space_group": "P-1", "property": "Mössbauer parameters", "of": {"nucleus": "237Np"}, "method": {"name": "r²SCAN+rVV10", "program": "dft", "known_error": "In our tests its isomer shifts missed 6 measured ones by 6 mm/s on average, of a range of 92."}, "notes": ["The parameters are for atoms at rest. They are calculated with harder PAW data than usual. Velocities are for the γ ray of 59.54 keV. The coupling is eQVzz, for the ground level's tabulated quadrupole moment Q of +3886 mb (Stone, IAEA, INDC(NDS)-0833, 2021).", "The isomer shift is against NpAl₂, from the density at the nucleus by a straight line that is fitted to the measured shifts of 6 sites. So few sites, of which only one is in a metal, make the known error itself unsure. The one of Np(VI) was missed by 16 mm/s when it was left out of the fit. We haven't compared this nucleus's calculated couplings with measured ones.", "Spin–orbit coupling is left out, which can move the gradients at and beside Tl and Np. In our tests it moved some heavy elements' by next to nothing, and Bi's in Bi₂Se₃ by over half.", "The gradients are those of the magnetic state, whose order, uneven filling of the orbitals or slight distortion can give a site a gradient or an asymmetry that the structure's symmetry forbids.", "The remaining notes are on the crystal's structure and ground state.", "A partly filled 5f shell has several states in r²SCAN, and a calculation can end in one that is up to 0.1 eV per atom above the lowest, with another gap and another ranking of the magnetic orders.", "The ground state's moments on neptunium are the spins alone, without the orbital moments that spin–orbit coupling brings. The real moments on neptunium, and their order, may be quite different, or they may vanish.", "r²SCAN puts the filled 5f levels of neptunium too high and the empty ones too low, so the real gap may be much wider than r²SCAN's, as it was by 1.5 to 2 eV in our tests of three dioxides. The ground state leaves out spin–orbit coupling, which may narrow its gap.", "r²SCAN+rVV10 can choose the wrong magnetic order, or give one to a crystal that really has none."], "caution": "The crystal's structure or ground state is in some doubt; see the notes after the results.", "structure": {"cell": {"a": 6.233, "b": 6.37, "c": 7.908, "alpha": 74.31, "beta": 81.86, "gamma": 82.22}, "sites": [["Tl", "1a", 0, 0, 0], ["Np", "1g", 0, 0.5, 0.5], ["H", "2i", 0.4012, 0.1595, 0.2747], ["Cl", "2i", 0.2204, 0.125, 0.5607], ["Cl", "2i", 0.323, 0.6742, 0.3232], ["Cl", "2i", 0.1112, 0.5492, 0.7787], ["Cl", "2i", 0.4475, 0.2138, 0.1043]], "relaxed_in": "r²SCAN+rVV10", "starting_structure": "a calculated one from the Alexandria database"}, "values": {"sites": {"Np": {"isomer_shift_mm_per_s": -27, "quadrupole_coupling_mm_per_s": null}}}, "ground_state": {"method": "r²SCAN+rVV10", "program": "dft", "energy_above_hull_meV_per_atom": 30, "magnetic_order": "antiferromagnetic"}, "notes_on_the_results": {"notes": ["At Np the calculation gives a quadrupole coupling eQVzz of +18.88 mm/s, from Vzz = +9.65 at 48° to its shortest bond (to Cl) and η = 0.56, with Vzz in 10²¹ V/m².", "No quadrupole coupling is given as a value, since the f shell may be partly filled, and this calculation can't be relied on for which of its orbitals are filled.", "No hyperfine field is given, since at Np it usually comes mostly from the 5f electrons' orbital moment, which needs spin–orbit coupling.", "The remaining notes are on the crystal's structure and ground state.", "The crystal's relaxation moved far from the starting structure.", "The crystal's strongest bonds, judged by their lengths, formed chains before its relaxation, and now form a three-dimensional network.", "Relaxing the crystal in its magnetic order failed or led to another order, so its structure is not its own minimum."]}, "run_times": {"this_property": ["r²SCAN+rVV10 single point with electric field gradients (24 atoms, 72 k-points, spin-polarised, 800 eV cutoff): 12 min on 16 vCPUs (Intel Xeon)."]}}